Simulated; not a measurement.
{"formula": "Rb2NpI2Cl4", "space_group": "C2/m", "property": "band gap", "method": {"name": "HSE06, without phonons or spin–orbit coupling", "program": "dft", "known_error": "We have no test on such magnets, and in our tests on four magnetic dioxides of actinides HSE06 missed the measured gap by 0.3 eV on average."}, "notes": ["Whether the gap is direct is judged in the zone of the magnetic cell, which is twice as large as the crystal's primitive cell and folds its bands.", "Spin–orbit coupling, which is left out, splits a partly filled f shell, and may change this gap markedly.", "The remaining notes are on the crystal's structure and ground state.", "A partly filled 5f shell has several states in r²SCAN, and a calculation can end in one that is up to 0.1 eV per atom above the lowest, with another gap and another ranking of the magnetic orders. An order of the 5f electrons can distort a crystal far more here than it really does: in our tests it strained a cubic one by 3.5%.", "The ground state's moments on neptunium are the spins alone, without the orbital moments that spin–orbit coupling brings. The real moments on neptunium, and their order, may be quite different, or they may vanish.", "r²SCAN puts the filled 5f levels of neptunium too high and the empty ones too low, so the real gap may be much wider than r²SCAN's, as it was by 1.5 to 2 eV in our tests of three dioxides.", "r²SCAN+rVV10 can choose the wrong magnetic order, or give one to a crystal that really has none."], "caution": "Some of these results are doubtful; see the notes after them.", "values": {"band_gap_eV": 2.93, "gap_type": "direct", "least_direct_gap_eV": 2.93, "band_gap_with_spin_orbit_eV": null}, "structure": {"cell": {"a": 13.456, "b": 7.463, "c": 7.678, "beta": 123.66}, "sites": [["Rb", "4i", 0.2452, 0, 0.6957], ["Np", "2a", 0, 0, 0], ["I", "4i", 0.265, 0, 0.1926], ["Cl", "8j", 0.0366, 0.2421, 0.2731]], "relaxed_in": "r²SCAN+rVV10", "starting_structure": "a calculated one from the Alexandria database"}, "ground_state": {"method": "r²SCAN+rVV10", "program": "dft", "energy_above_hull_meV_per_atom": 39, "band_gap_eV": 1.43, "band_gap_with_spin_orbit_eV": 1.54, "magnetic_order": "antiferromagnetic", "kind_of_order_is_decided_in_this_method": false}, "notes_on_the_results": {"notes": ["HSE06's state is the lower of two that were found with the d or f orbitals filled differently, by 8 meV per atom.", "HSE06 with spin–orbit coupling isn't set up here for magnets. The change that the coupling makes in r²SCAN+rVV10 would leave a gap of 3.04 eV, but what it does to this partly filled shell there needn't hold in HSE06.", "The remaining notes are on the crystal's structure and ground state.", "The crystal's relaxation began in space group I4/mmm with 9 atoms in the primitive cell, and didn't keep that symmetry.", "The magnetic order is undecided, since the lowest states are too close to rank with confidence.", "The gap depends on the order: in r²SCAN+rVV10 and on the same k-points, another state, with a net moment of 3.0 μB per formula unit, has a gap that is 0.11 eV narrower."]}, "run_times": {"this_property": ["HSE06 single point with band energies (18 atoms, 15 k-points, bands at 6 k-points, spin-polarised): 19 min on 16 vCPUs (Intel Xeon).", "HSE06 single point with band energies (18 atoms, 15 k-points, bands at 6 k-points, spin-polarised): 6.0 min on 32 vCPUs (Intel Xeon).", "PBEsol+U single point, 3 runs (18 atoms, 4 k-points, spin-polarised): 17 to 74 s each on 4 vCPUs (Intel Xeon), summing to 2.0 min.", "PBEsol+U search for the lowest filling of the orbitals (18 atoms, 4 k-points, spin-polarised, light settings): 4.8 min on 4 vCPUs (Intel Xeon).", "Together these used 8.6 vCPU-hours."]}}